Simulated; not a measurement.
{"formula": "SbAsSe3", "space_group": "Pnma", "property": "point defect", "of": {"defect": "interstitial H"}, "method": {"name": "HSE06 supercell at one k-point, with the atoms held where r²SCAN+rVV10 left them after a search in PBEsol, and corrected for its size", "program": "VASP 6.6.1, with our DFT code for the band gap and the permittivities, and pydefect 0.10.1 for the correction", "known_error": "Hydrogen's levels were 0.09 eV from measured ones on average in eight semiconductors."}, "notes": ["Charges from +1 to −1 were calculated, in a supercell of 60 atoms whose images lie 9.6 Å apart. There, at one mean-value k-point, away from Γ, VASP relaxed ten defect structures with PBEsol, and then, with r²SCAN+rVV10, the best at each charge that the defect held. A relaxation stops, often at its first step in the second functional, once it is predicted to gain under 4 meV more in the first or 8 meV in the second, and that gain is counted. One that runs out of steps may have up to 50 meV left. The size correction (after Kumagai and Oba) uses a static permittivity of 23 to 132 by axis.", "Only its likeliest places were calculated, so a lower one may have been missed. Only the nearest neighbours are listed, so longer bonds may be left out.", "The remaining notes are on the crystal's structure and ground state.", "Without spin–orbit coupling, a narrow gap in r²SCAN+rVV10 of a compound of Sb, Te, Hg or Tl can be too wide as well as too narrow."], "caution": "Some of these results are doubtful; see the notes after them.", "values": {"host_band_gap_eV": 0.93, "stable_charges": [1, -1], "further_charges_may_be_stable": true, "transition_levels": [{"charges": "+1/-1", "above_valence_band_eV": 0.9, "below_conduction_band_eV": 0.03}]}, "structure": {"cell": {"a": 9.62, "b": 3.872, "c": 13.866}, "sites": [["Sb", "4c", 0.0293, 0.25, 0.1361], ["As", "4c", 0.1468, 0.25, 0.555], ["Se", "4c", 0.1656, 0.25, 0.9725], ["Se", "4c", 0.2991, 0.25, 0.7099], ["Se", "4c", 0.5023, 0.25, 0.1199]], "relaxed_in": "r²SCAN+rVV10", "starting_structure": "a calculated one from the Alexandria database"}, "ground_state": {"method": "r²SCAN+rVV10", "program": "our DFT code", "energy_above_hull_meV_per_atom": 14, "magnetic_order": "none"}, "notes_on_the_results": {"notes": ["VASP then ran HSE06 on three of the defect's structures and on the perfect cell, with the atoms held. Those are the states that were stable in r²SCAN or might become so, and the hybrid hasn't tested any other charge. The valence-band top is the perfect cell's highest level, moved by r²SCAN's step from its k-point to the true top, and the gap of 0.9 eV is HSE06's by our DFT code. These values leave out spin–orbit coupling, which narrows the ground state's gap by 0.03 eV.", "As the Fermi level rises through the gap, the defect's charge goes from +1 to −1. (+1/−1) lies 0.90 eV above the valence-band top and 0.03 eV below the conduction-band bottom. It takes more than one electron at once, but there the charge 0 lies 0.03 eV higher by a hydrogen-like estimate, so near that a negative U isn't shown.", "Counting from the valence-band top, the study from r²SCAN+rVV10's energies, in the same gap, has (+1/−1) at 0.81 eV.", "At a charge of +1, it has 1 Se at 1.50 Å. At a charge of −1, it has 1 Sb at 1.75 Å.", "The level (+1/−1) lies so near the conduction-band bottom that the charge −1 may not be stable."]}, "run_times": {"this_property": ["Our DFT code, r²SCAN single point, 2 runs (20 atoms): 14 s (20 k-points) and 42 s (72 k-points) on 4 vCPUs.", "Our DFT code, r²SCAN single point with band energies (20 atoms, 48 k-points, bands at 75 k-points): 3 s on one H100 GPU.", "Our DFT code, r²SCAN single point with band energies, 4 runs (20 atoms, 48 k-points): from 17 s (bands at 17 k-points) to 67 s (bands at 24 k-points) on 4 vCPUs, summing to 2.1 min.", "Our DFT code, HSE06 single point with band energies (20 atoms, 32 k-points, bands at 9 k-points): 10 min on 32 vCPUs (Intel Xeon).", "Our DFT code, r²SCAN single point with band energies (20 atoms, 48 k-points, bands at 4 k-points): 35 s on 4 vCPUs (Intel Xeon 6975P-C).", "Our DFT code, r²SCAN DFPT Γ-point phonons, permittivity and Born charges with their ground state (20 atoms, 72 k-points, further k-points of its own for the field's response): 14 s on one H100 GPU.", "pydefect, finite-size charge corrections, 12 runs: 2 to 4 s each on 4 vCPUs (AMD EPYC), summing to 34 s.", "Its runs, timed or not, include those on the perfect crystal, and the semilocal search for the defect's structures."]}}